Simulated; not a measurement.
{"formula": "K3NpCl7", "space_group": "Cm", "property": "relaxed structure and formation energy", "method": {"name": "r²SCAN+U (U = 1 eV on Np)", "program": "dft", "known_error": "On 18 oxides and halides of Np and Pu in our tests, each left out of the fit of its elements' energies, it missed measured formation enthalpies by 0.04 eV per atom on average, but, partly against estimated enthalpies, it put some halides 0.05 to 0.27 too low."}, "notes": ["A learned potential took the relaxation's first steps, and DFT finished it. No distortion of lower symmetry was looked for, except any that an order of spins or orbitals brings, so the crystal may be unstable against one.", "The values with spin–orbit coupling rest on a further run, with no atom moved and the spins started along c. All the others leave it out.", "The hull is built from a list of measured and predicted phases of these elements, in the same method. Most of those were relaxed by a learned potential and then loosely by DFT, which in a few left the potential's cell as it was.", "The energies of the metals with a U, and of O₂, F₂ and Cl₂, each have a shift that is fitted to measured formation enthalpies.", "In our tests on halides, partly against estimated enthalpies, the method favoured trivalent Np too much, by up to 0.25 eV per atom, which bears on the energy above the hull.", "A label such as K1 counts that element's sites, in the structure's order.", "The formation energy is relative to bcc K, Np's fitted energy and Cl₂'s fitted energy.", "Our list of phases has no other structure of this formula, so none was compared.", "The moments on neptunium are the spins alone, without the orbital moment, which opposes the spin and is usually as large or larger. The real moments on neptunium, and their order, may be quite different, or they may vanish.", "Neptunium has no stable isotope, so this crystal is radioactive.", "The formation energy isn't corrected for spin–orbit coupling.", "In our tests on NpO₂ and PuO₂, the gap in r²SCAN+U was 0.9 to 1.4 eV too narrow (against the measured gaps in McCleskey et al., J. Appl. Phys. 113, 013515, 2013).", "r²SCAN+U can choose the wrong magnetic order, or give one to a crystal that really has none."], "caution": "Some of these results are doubtful; see the notes after them.", "structure": {"cell": {"a": 10.506, "b": 9.816, "c": 8.304, "beta": 123.74}, "sites": [["K", "2a", 0, 0, 0], ["K", "4b", 0.0083, 0.2688, 0.5226], ["Np", "2a", 0.4515, 0, 0.9815], ["Cl", "2a", 0.127, 0, 0.7433], ["Cl", "2a", 0.3516, 0, 0.2217], ["Cl", "2a", 0.6461, 0, 0.8682], ["Cl", "4b", 0.1355, 0.3135, 0.2407], ["Cl", "4b", 0.362, 0.227, 0.7617]], "relaxed_in": "r²SCAN+U (U = 1 eV on Np)", "before_relaxation": {"source": "a calculated one from the Alexandria database", "space_group": "Cm", "cell": {"a": 10.658, "b": 9.975, "c": 8.402, "beta": 124.17}, "sites": [["K", "2a", 0, 0, 0], ["K", "4b", 0.0075, 0.2686, 0.5311], ["Np", "2a", 0.4536, 0, 0.9911], ["Cl", "2a", 0.1287, 0, 0.7482], ["Cl", "2a", 0.3522, 0, 0.2258], ["Cl", "2a", 0.646, 0, 0.8805], ["Cl", "4b", 0.1338, 0.3159, 0.2486], ["Cl", "4b", 0.3625, 0.2232, 0.7711]]}}, "values": {"formation_energy_eV_per_atom": -2.192, "energy_above_hull_meV_per_atom": 29, "band_gap_eV": 2.05, "gap_is_direct": true, "least_direct_gap_eV": 2.05, "density_g_per_cm3": 2.81, "volume_Å3_per_atom": 32.37, "magnetic_order": "ferromagnetic", "kind_of_order_is_decided_in_this_method": false, "net_moment_μB_per_formula_unit": 3.0, "band_gap_with_spin_orbit_eV": 2.09, "dimensions_of_bonding": 3, "is_polar": true, "nearest_neighbours_Å": {"Np–Cl": 2.66, "K–Cl": 3.06}, "neighbours": {"K1": "7 Cl at 3.08 to 3.51 Å", "K2": "7 Cl at 3.06 to 3.36 Å", "Np": "7 Cl at 2.66 to 2.84 Å", "Cl1, Cl2, Cl3 and Cl5": "1 Np at 2.68 to 2.84 Å and 3 K at 3.06 to 3.30 Å", "Cl4": "1 Np at 2.66 Å and 3 K (1 at 3.31, 1 at 3.36 and 1 at 3.51 Å)"}, "lowest_mixture_of_other_formulas": [{"formula": "K2NpCl6", "space_group": "P2_1/c", "share_of_atoms": 0.818, "formation_energy_eV_per_atom": -2.22, "structure_is_from": "Alexandria"}, {"formula": "KCl", "space_group": "Fm-3m", "share_of_atoms": 0.182, "formation_energy_eV_per_atom": -2.226, "structure_is_from": "the Materials Project"}], "energy_above_that_mixture_meV_per_atom": 29}, "notes_on_the_results": {"notes": ["The magnetic order is undecided, since the lowest states are too close to rank with confidence. The spins lie 7.2 Å or more apart and hardly couple, so they would be paramagnetic at all but the lowest temperatures.", "Occupations of the f shells' natural orbitals, out of 1 for each spin, with U = 1 eV on Np: Np, majority 1.00 × 3, 0.16, 0.11 × 2, 0.03 and minority 0.11, 0.07 × 2, 0.03 × 4. These 5f orbitals are found without spin–orbit coupling, which would mix them, so the real states are combinations of them.", "The electrons with a U may settle in several states, and this is the lowest that a search found in this cell.", "The band gap is direct, at the zone-boundary point k = (0, 0, 0.5). Both edges of the gap belong to the majority spin. The conduction bands are as low at the zone-boundary point k = (1, 0, −0.5), to within 0.01 eV. Here k is in the reciprocal axes of the conventional cell."]}, "run_times": {"relaxation_and_ground_state": ["The learned potential PET-OMat, first guess at the structure, which DFT may not use (11 atoms): 12 s on 4 vCPUs (AMD EPYC).", "r²SCAN+U single point, 8 runs (11 atoms): from 22 s (18 k-points, spin-polarised, light settings) to 1.9 min (32 k-points, spin-polarised) on 4 vCPUs (Intel Xeon), summing to 7.6 min.", "r²SCAN+U single point, 8 runs (spin-polarised): from 20 s (22 atoms, 16 k-points, light settings) to 96 s (11 atoms, 120 k-points) on 16 vCPUs (Intel Xeon), summing to 7.2 min.", "r²SCAN+U search for the lowest filling of the orbitals, 2 runs (11 atoms, 2×2×2 k-mesh, spin-polarised, light settings): 25 to 34 s each on 4 vCPUs (Intel Xeon).", "r²SCAN+U relaxation (11 atoms, 32 k-points, spin-polarised, 8 steps): 2.8 min on 16 vCPUs (Intel Xeon).", "r²SCAN+U single point with band energies, 2 runs (11 atoms, 128 k-points, spin-polarised): 81 s (bands at 81 k-points) and 1.8 min (bands at 54 k-points) on 16 vCPUs (Intel Xeon).", "r²SCAN+U single point with band energies (11 atoms, 16 k-points, bands at 14 k-points, spin-polarised): 77 s on 4 vCPUs (Intel Xeon).", "r²SCAN+U+SOC single point with band energies (11 atoms, 16 k-points, bands at 14 k-points): 90 s on 16 vCPUs (Intel Xeon).", "Together these used 4.6 vCPU-hours."]}}